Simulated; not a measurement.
{"formula": "Ba5Sb4", "space_group": "Cmce", "property": "electric field gradients and quadrupole couplings", "method": {"name": "r²SCAN+rVV10", "program": "dft", "known_error": "In our tests on 74 crystals, 83 quadrupole couplings of various elements lay typically 10% from the measured ones, and within 25% four times in five, though small ones can be far off."}, "notes": ["The gradients are for atoms at rest. Vzz is the tensor's principal value of largest size. A coupling is the size of eQVzz/h, for the isotope's tabulated quadrupole moment Q (Stone, IAEA, INDC(NDS)-0833, 2021). A site's number counts its element's sites in the structure's order.", "Spin–orbit coupling is left out, which can move the gradients at and beside Sb. In our tests it moved some heavy elements' by next to nothing, and Bi's in Bi₂Se₃ by over half."], "caution": "The crystal's structure or ground state is in some doubt; see the notes after the results.", "values": {"sites": {"Ba1": {"Vzz_1e21_V_per_m2": -8.79, "asymmetry": 0.09, "isotope": "137Ba", "quadrupole_coupling_size_MHz": 50.2, "highest_NQR_line_MHz": 25.1}, "Ba2": {"Vzz_1e21_V_per_m2": -9.73, "asymmetry": 0.42, "isotope": "137Ba", "quadrupole_coupling_size_MHz": 55.5, "highest_NQR_line_MHz": 28.6}, "Sb1": {"Vzz_1e21_V_per_m2": 1.61, "asymmetry": 0.67, "Vzz_axis": "at 38° to its shortest bond (to Ba)", "isotope": "121Sb", "quadrupole_coupling_size_MHz": 21.2, "highest_NQR_line_MHz": 5.91}, "Sb2": {"Vzz_1e21_V_per_m2": 45.0, "asymmetry": 0.02, "Vzz_axis": "towards a neighbouring Sb", "isotope": "121Sb", "quadrupole_coupling_size_MHz": 591, "highest_NQR_line_MHz": 177}}}, "structure": {"cell": {"a": 17.788, "b": 9.055, "c": 9.102}, "sites": [["Ba", "4a", 0, 0, 0], ["Ba", "16g", 0.1462, 0.1697, 0.3342], ["Sb", "8d", 0.1988, 0, 0], ["Sb", "8f", 0, 0.1128, 0.6127]], "relaxed_in": "r²SCAN+rVV10", "starting_structure": "a calculated one from the Materials Project"}, "ground_state": {"method": "r²SCAN+rVV10", "program": "dft", "energy_above_hull_meV_per_atom": 0, "magnetic_order": "none"}, "notes_on_the_results": {"notes": ["By Löwdin's projections, Sb1's p orbital along the axis of Vzz holds 1.33 electrons, and the two across it 1.33 each on average; Sb2's p orbital along the axis of Vzz holds 0.93 electrons, and the two across it 1.42 each on average. These counts move charge from anions to cations, so they compare only between sites with like neighbours, and to about 0.03 electron. In our tests such counts followed large changes of a gradient, but not always those of about 10%.", "The remaining notes are on the crystal's structure and ground state.", "The crystal's relaxation began in space group Pnma with 36 atoms in the primitive cell, and ended within 0.03 Å of the higher symmetry of space group Cmce.", "In r²SCAN+rVV10, a gap as narrow as this crystal's is often half the real one, or less."]}, "run_times": {"this_property": ["r²SCAN+rVV10 single point with electric field gradients (18 atoms, 72 k-points): 19 s on 16 vCPUs (AMD EPYC).", "r²SCAN+rVV10 single point (18 atoms, 72 k-points): 33 s on 16 vCPUs (AMD EPYC).", "Together these used 14 vCPU-minutes."]}}